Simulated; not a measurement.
{"formula": "CeAm2Po3", "space_group": "Immm", "property": "Bader charges", "method": {"name": "r²SCAN+rVV10, with Bader's analysis of the density", "program": "our DFT code", "known_error": "In our tests on over 100 crystals, our DFT code's and VASP's mean charges of an element differed by 0.01 e in the median, and by about 0.3 e at most, in perchlorates, where our DFT code's match a calculation with all the electrons."}, "notes": ["A Bader charge is not an oxidation state: in a salt it's usually smaller, and in an alloy it also counts how the atoms share the space.", "Our own script averages the atoms' charges, and gives any maximum of the density on a bond between two like atoms of a non-metal or metalloid to those atoms.", "Electrons between the atoms, as in an electride, count as an atom's unless the density has a maximum there.", "The values leave out spin–orbit coupling.", "The remaining notes are on the crystal's structure and ground state.", "One compound that might be among its lowest competing phases, Ce₂Po (structure by analogy, space group Pnma, with 36 atoms in its primitive cell), went uncalculated, so the energy above the hull may be too low.", "Nearly all the compounds of Am and Po from which the hull is built are copies of like elements' compounds, so a missing competing phase is likelier than usual.", "r²SCAN leaves the 4f electron of trivalent Ce at the Fermi level, which can make an insulator a metal. A partly filled 4f shell has several states in r²SCAN, and a calculation can end in one that is up to 0.1 eV per atom above the lowest.", "A partly filled 5f shell has several states in r²SCAN, and a calculation can end in one that is up to 0.1 eV per atom above the lowest, with another gap and another ranking of the magnetic orders. In our tests, r²SCAN's volumes for metals with moments on americium ran from 4 to 15% too large. In our tests against measurement, r²SCAN bound trivalent americium too weakly, by about 0.8 eV for each Am atom, and tetravalent by 0.4. So it can make americium divalent where it really isn't.", "The ground state's moments on americium are the spins alone, without the orbital moments that spin–orbit coupling brings. In trivalent americium, the usual kind, the orbital moment cancels the spin, so americium may really have no moment.", "DFT can miss strong correlation in the 5f bands of americium, so the real states at the Fermi level may be quite different.", "r²SCAN+rVV10 can give a metal moments that are too large, or that the real one lacks, and can choose the wrong order."], "caution": "The crystal's structure or ground state is in some doubt; see the notes after the results.", "values": {"mean_charges_e": {"Ce": 1.48, "Am": 1.21, "Po": -1.3}, "mean_basin_volumes_Å3": {"Ce": 24.9, "Am": 25.7, "Po": 45.8}}, "structure": {"cell": {"a": 4.648, "b": 6.577, "c": 13.973}, "sites": [["Ce", "2a", 0, 0, 0], ["Am", "4i", 0, 0, 0.3329], ["Po", "2d", 0.5, 0, 0.5], ["Po", "4j", 0.5, 0, 0.1671]], "relaxed_in": "r²SCAN+rVV10", "starting_structure": "a guess, made by putting other elements into another crystal's structure, with its cell estimated from like compounds, by learned potentials and a fit to DFT's volumes"}, "ground_state": {"method": "r²SCAN+rVV10", "program": "our DFT code", "energy_above_hull_meV_per_atom": 0, "magnetic_order": "antiferromagnetic"}, "notes_on_the_results": {"notes": ["The remaining notes are on the crystal's structure and ground state.", "In its magnetic order, a distortion shifts atoms by up to 0.01 Å, which is averaged out in the structure that is given."]}, "run_times": {"this_property": ["Our DFT code, r²SCAN+rVV10 single point with Bader charges (12 atoms, 216 k-points, spin-polarised): 2.3 min on 16 vCPUs (AMD EPYC)."]}}